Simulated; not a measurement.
{"material": "amorphous Zn₀.₆Y₀.₄O₀.₇₃N₀.₃₁ on InGaSb₂", "family": "amorphous insulators on silicon, germanium and other cubic channels", "design": {"channel": "InGaSb2", "host": "Zn", "guest": "Y", "share": 0.4, "nitrogen": 0.3}, "what": "one periodic stack of amorphous Zn₀.₆Y₀.₄O₀.₇₃N₀.₃₁ and InGaSb₂(001), with two interfaces", "formula": "Ga24In24Y40Zn60N34O81Sb40", "method": "A stack is periodic, with two abrupt interfaces on InGaSb₂(001), and has no native oxide, interlayer, hydrogen or fixed charge. Both of the channel's faces end in Ga and In. The insulator has just enough extra anions to take the electrons of the faces' cut bonds. The channel is an unstrained, ordered cell of eight atoms, and not a random alloy. The insulator was melted and quenched between the faces by the learned potential PET-MAD, with every mass set to 25 u, under restraints that keep the channel whole, its back bonds free of anions, the anions apart and the film unpolarised. Then r²SCAN relaxed it for up to about eight steps at one k-point, with the channel's inner planes held, and lined up the two sides by the potentials at their atoms. The insulator's edges are medians over 6 cells of the glass alone, which PET-MAD quenched and r²SCAN relaxed. They are from PBE0 with 1/ε∞ of exact exchange, in one snapshot of PET-MAD's zero-point and 300 K vibrations. The channel's edges are HSE06's at r²SCAN's lattice, with the valence edge raised as spin–orbit coupling raises r²SCAN's. The code is our DFT code, but for the channel's lattice and spin–orbit shift and the glass's ε∞, which are VASP's.", "check_against_measurements": {"summary": "This method failed its check, against internal photoemission from one group on 12 channels and photoemission from seven groups on silicon. Between channels, a change in the insulator's conduction edge over the channel's valence edge was 0.68 eV off (root mean square), where 0.5 was allowed and predicting no change gives 0.70. A change of insulator was 0.69 eV off for electrons, against 0.64, and 0.87 for holes, against 0.92. Without silica, both were about twice as far off as predicting no change. Against internal photoemission, the conduction edges of insulators other than silica lay 0.5 eV too low on silicon, on average, and 0.5 eV too high on germanium. Barriers for holes were 0.7 eV too high on average, and Al₂O₃'s and HfO₂'s on silicon 0.9 to 2.3 eV too high. Nine of the alloy channels weren't compared, SiGe among them. The channel's gap, which the barrier for electrons subtracts, is unchecked, as are the density, the permittivity and the bonds.", "properties": {}}, "caveats": ["The potential feels no long-range field, and it sets where the ions near the interface end up, and so the interface's dipole. Melting eight pairs again in r²SCAN moved their mean barriers by up to 0.7 eV, and the standard errors leave that out.", "A stack has a gap if r²SCAN gives it over 0.3 eV at its one k-point. The others are averaged in, and the mean is unsound if they are the majority.", "By our own rule, a cell is partly crystallised if its cations' strongest Bragg peak is over half a perfect crystal's. Glassy ones have 0.15 to 0.4 of it, and some lie between.", "The hybrid's gaps of these glasses can miss those of real films by about 2 eV either way. Silica's is 9.9 eV against a measured 8.9 (Afanas'ev and Stesmans, 2000)."], "caution": "Some of these results are doubtful; see the notes after them.", "this_stack": {"electron_barrier_ev": 0.881, "hole_barrier_ev": 2.025, "r2scan_gap_at_one_k_point_ev": 0.928}, "mean_of_all_stacks": {"electron_barrier_ev": 1.271, "hole_barrier_ev": 1.633, "percent_with_a_gap": 90.0}, "partly_crystallised": false, "strongest_bragg_peak_of_the_cations": 0.142, "mean_atom_of_the_channel_faces": {"bonds_to_insulator_anions": 2.062, "bonds_to_insulator_cations": 0.375, "bonds_along_the_face": 0.0, "share_with_under_four_bonds": 0.125}, "largest_force_left_ev_angstrom": 0.022, "quench_ps": 14.7, "structure_from_learned_potential": {"lattice_angstrom": [[12.697, 0.0, 0.0], [0.0, 12.697, 0.0], [0.0, 0.0, 37.53]], "sites_fractional": [["Ga", 0.9761, 0.98, 0.4264], ["In", 0.2661, 0.2329, 0.4244], ["Ga", 0.0207, 0.5121, 0.4178], ["In", 0.2054, 0.717, 0.4129], ["Ga", 0.5223, 0.9907, 0.4229], ["In", 0.7248, 0.2155, 0.4368], ["Ga", 0.5208, 0.5001, 0.4323], ["In", 0.7883, 0.7516, 0.435], ["Sb", 0.1275, 0.3641, 0.3818], ["Sb", 0.3954, 0.1145, 0.3806], ["Sb", 0.1014, 0.8773, 0.3779], ["Sb", 0.3941, 0.6252, 0.385], ["Sb", 0.6101, 0.3572, 0.3873], ["Sb", 0.8791, 0.1298, 0.3865], ["Sb", 0.6296, 0.8568, 0.3818], ["Sb", 0.8725, 0.6161, 0.3806], ["Ga", 0.9973, 0.2466, 0.3401], ["In", 0.2483, 0.998, 0.3386], ["Ga", 0.9914, 0.7434, 0.3376], ["In", 0.2572, 0.5028, 0.3402], ["Ga", 0.499, 0.2507, 0.3383], ["In", 0.7493, 0.9991, 0.3411], ["Ga", 0.501, 0.7523, 0.3392], ["In", 0.736, 0.4876, 0.3401], ["Sb", 0.1164, 0.125, 0.296], ["Sb", 0.3836, 0.375, 0.296], ["Sb", 0.1164, 0.625, 0.296], ["Sb", 0.3836, 0.875, 0.296], ["Sb", 0.6164, 0.125, 0.296], ["Sb", 0.8836, 0.375, 0.296], ["Sb", 0.6164, 0.625, 0.296], ["Sb", 0.8836, 0.875, 0.296], ["Ga", 0.0, 0.0, 0.2537], ["In", 0.25, 0.25, 0.2537], ["Ga", 0.0, 0.5, 0.2537], ["In", 0.25, 0.75, 0.2537], ["Ga", 0.5, 0.0, 0.2537], ["In", 0.75, 0.25, 0.2537], ["Ga", 0.5, 0.5, 0.2537], ["In", 0.75, 0.75, 0.2537], ["Sb", 0.1164, 0.375, 0.2115], ["Sb", 0.3836, 0.125, 0.2115], ["Sb", 0.1164, 0.875, 0.2115], ["Sb", 0.3836, 0.625, 0.2115], ["Sb", 0.6164, 0.375, 0.2115], ["Sb", 0.8836, 0.125, 0.2115], ["Sb", 0.6164, 0.875, 0.2115], ["Sb", 0.8836, 0.625, 0.2115], ["Ga", 0.0, 0.25, 0.1692], ["In", 0.25, 0.0, 0.1692], ["Ga", 0.0, 0.75, 0.1692], ["In", 0.25, 0.5, 0.1692], ["Ga", 0.5, 0.25, 0.1692], ["In", 0.75, 0.0, 0.1692], ["Ga", 0.5, 0.75, 0.1692], ["In", 0.75, 0.5, 0.1692], ["Sb", 0.1164, 0.125, 0.1269], ["Sb", 0.3836, 0.375, 0.1269], ["Sb", 0.1164, 0.625, 0.1269], ["Sb", 0.3836, 0.875, 0.1269], ["Sb", 0.6164, 0.125, 0.1269], ["Sb", 0.8836, 0.375, 0.1269], ["Sb", 0.6164, 0.625, 0.1269], ["Sb", 0.8836, 0.875, 0.1269], ["Ga", 0.0028, 0.9998, 0.0833], ["In", 0.2503, 0.2484, 0.0821], ["Ga", 0.0042, 0.5021, 0.0836], ["In", 0.2494, 0.7497, 0.082], ["Ga", 0.4951, 0.0115, 0.083], ["In", 0.7541, 0.2426, 0.0835], ["Ga", 0.4963, 0.5043, 0.0863], ["In", 0.7555, 0.7448, 0.0825], ["Sb", 0.1266, 0.3873, 0.0398], ["Sb", 0.3841, 0.1299, 0.0364], ["Sb", 0.1281, 0.8892, 0.0385], ["Sb", 0.3797, 0.6111, 0.04], ["Sb", 0.6202, 0.3849, 0.0466], ["Sb", 0.8796, 0.1077, 0.0377], ["Sb", 0.6278, 0.887, 0.0424], ["Sb", 0.9061, 0.6378, 0.0382], ["Ga", 0.9614, 0.2866, 0.0128], ["In", 0.2712, 0.9827, 0.9862], ["Ga", 0.0144, 0.7833, 0.9904], ["In", 0.2973, 0.4575, 0.9838], ["Ga", 0.5013, 0.2819, 0.9986], ["In", 0.7863, 0.9461, 0.9892], ["Ga", 0.4829, 0.7774, 0.0089], ["In", 0.7819, 0.4831, 0.0073], ["O", 0.7958, 0.6691, 0.5657], ["Y", 0.1164, 0.3327, 0.4938], ["Zn", 0.2459, 0.3659, 0.8397], ["O", 0.8583, 0.6666, 0.4816], ["O", 0.9486, 0.5885, 0.9265], ["Y", 0.7824, 0.785, 0.5222], ["Zn", 0.1831, 0.4385, 0.6894], ["O", 0.3394, 0.7819, 0.6698], ["O", 0.4673, 0.1789, 0.8953], ["O", 0.7129, 0.7313, 0.8898], ["N", 0.162, 0.4956, 0.7431], ["O", 0.6674, 0.6154, 0.8209], ["N", 0.6984, 0.9864, 0.9425], ["Y", 0.4028, 0.8968, 0.858], ["O", 0.1773, 0.1952, 0.6324], ["Zn", 0.0754, 0.6039, 0.6429], ["O", 0.709, 0.502, 0.9556], ["N", 0.5815, 0.8983, 0.6384], ["Zn", 0.8625, 0.5271, 0.833], ["Zn", 0.325, 0.6297, 0.6606], ["N", 0.5099, 0.2516, 0.6664], ["N", 0.548, 0.5312, 0.5558], ["Zn", 0.1393, 0.6282, 0.7248], ["N", 0.6976, 0.2568, 0.7367], ["Zn", 0.0789, 0.9591, 0.616], ["Zn", 0.5904, 0.3487, 0.7536], ["O", 0.1615, 0.4223, 0.9547], ["O", 0.4603, 0.5798, 0.8416], ["Zn", 0.8101, 0.3619, 0.7566], ["N", 0.2082, 0.8698, 0.5948], ["O", 0.984, 0.4395, 0.4633], ["O", 0.4085, 0.491, 0.466], ["Zn", 0.9565, 0.216, 0.8955], ["Y", 0.8886, 0.0873, 0.7229], ["N", 0.3334, 0.9058, 0.7476], ["Zn", 0.286, 0.5333, 0.7726], ["O", 0.2201, 0.7772, 0.4682], ["N", 0.0845, 0.8257, 0.7886], ["O", 0.3403, 0.6687, 0.7748], ["Y", 0.305, 0.6285, 0.4878], ["Y", 0.639, 0.2152, 0.615], ["O", 0.5735, 0.3859, 0.8591], ["N", 0.6647, 0.8171, 0.4753], ["O", 0.886, 0.122, 0.7792], ["O", 0.5013, 0.5315, 0.9126], ["O", 0.6869, 0.9815, 0.7665], ["O", 0.7822, 0.47, 0.879], ["Zn", 0.5332, 0.1143, 0.8537], ["O", 0.3682, 0.0192, 0.6499], ["Zn", 0.1342, 0.0592, 0.8937], ["Zn", 0.2381, 0.9817, 0.559], ["Y", 0.6804, 0.0545, 0.5513], ["O", 0.0266, 0.216, 0.5234], ["Y", 0.3437, 0.1839, 0.6198], ["Y", 0.5466, 0.5388, 0.9668], ["Zn", 0.0139, 0.4459, 0.6032], ["Y", 0.1028, 0.219, 0.5804], ["Zn", 0.4139, 0.1323, 0.788], ["O", 0.8408, 0.0865, 0.5358], ["N", 0.3527, 0.1852, 0.7477], ["Y", 0.6294, 0.5559, 0.8746], ["Y", 0.8924, 0.7341, 0.9053], ["O", 0.2715, 0.9792, 0.8829], ["Zn", 0.3219, 0.1149, 0.9067], ["Y", 0.225, 0.3004, 0.7586], ["Zn", 0.9446, 0.9502, 0.8665], ["O", 0.295, 0.6421, 0.5476], ["Zn", 0.9261, 0.5849, 0.548], ["O", 0.0256, 0.5127, 0.8201], ["Y", 0.3437, 0.5924, 0.885], ["N", 0.935, 0.43, 0.6455], ["Zn", 0.5766, 0.8392, 0.5921], ["O", 0.0161, 0.3621, 0.8975], ["O", 0.0776, 0.0057, 0.4623], ["N", 0.2673, 0.2439, 0.4794], ["Y", 0.8723, 0.4373, 0.9266], ["Zn", 0.5792, 0.5705, 0.6495], ["N", 0.0325, 0.8273, 0.8784], ["O", 0.3467, 0.9801, 0.5213], ["O", 0.2036, 0.4801, 0.4994], ["Y", 0.8536, 0.2724, 0.5376], ["Zn", 0.2433, 0.4348, 0.6093], ["N", 0.0559, 0.6494, 0.5262], ["O", 0.8916, 0.6745, 0.8466], ["Y", 0.4727, 0.8963, 0.6872], ["N", 0.4816, 0.3242, 0.5217], ["O", 0.2545, 0.8135, 0.8356], ["N", 0.7082, 0.5813, 0.63], ["O", 0.111, 0.7388, 0.9559], ["Zn", 0.0704, 0.5583, 0.4849], ["Zn", 0.2666, 0.9037, 0.6414], ["O", 0.1351, 0.9092, 0.5231], ["N", 0.7993, 0.4074, 0.8064], ["O", 0.6033, 0.2178, 0.9674], ["Zn", 0.4964, 0.0086, 0.6201], ["N", 0.5411, 0.4714, 0.7731], ["Zn", 0.1618, 0.5438, 0.5493], ["N", 0.8804, 0.8936, 0.4526], ["Zn", 0.9467, 0.8025, 0.7712], ["N", 0.7521, 0.3007, 0.4845], ["N", 0.0859, 0.6305, 0.439], ["O", 0.6442, 0.0639, 0.4422], ["Zn", 0.9942, 0.9542, 0.9416], ["Zn", 0.7243, 0.9553, 0.6489], ["O", 0.4246, 0.9445, 0.4555], ["O", 0.2669, 0.1387, 0.5675], ["O", 0.1293, 0.7571, 0.7064], ["O", 0.5745, 0.8192, 0.7261], ["O", 0.5171, 0.0408, 0.7191], ["O", 0.9223, 0.2432, 0.8448], ["Y", 0.1905, 0.826, 0.9074], ["Zn", 0.4661, 0.654, 0.5475], ["O", 0.5388, 0.7205, 0.9639], ["N", 0.6297, 0.5401, 0.465], ["O", 0.5231, 0.9449, 0.8977], ["Y", 0.0576, 0.7847, 0.5672], ["Zn", 0.2689, 0.046, 0.7475], ["Zn", 0.3747, 0.7305, 0.95], ["Zn", 0.2651, 0.8047, 0.7836], ["O", 0.3712, 0.8437, 0.9844], ["Y", 0.7461, 0.3093, 0.855], ["N", 0.375, 0.3583, 0.6068], ["O", 0.5499, 0.0598, 0.5165], ["Zn", 0.5903, 0.6857, 0.4721], ["N", 0.8613, 0.3479, 0.9832], ["Zn", 0.6465, 0.2836, 0.689], ["O", 0.17, 0.6416, 0.8833], ["O", 0.7431, 0.0696, 0.6109], ["Y", 0.7432, 0.7676, 0.8259], ["O", 0.1928, 0.1943, 0.9012], ["O", 0.3647, 0.7669, 0.9], ["Zn", 0.3689, 0.3565, 0.487], ["Zn", 0.652, 0.1024, 0.7295], ["Y", 0.9955, 0.8363, 0.6788], ["O", 0.4542, 0.7122, 0.4963], ["N", 0.4403, 0.3836, 0.9681], ["Zn", 0.6768, 0.482, 0.795], ["Y", 0.5339, 0.0787, 0.9385], ["N", 0.8975, 0.484, 0.7377], ["O", 0.977, 0.8367, 0.6182], ["O", 0.8623, 0.452, 0.5332], ["O", 0.9591, 0.173, 0.6797], ["O", 0.4496, 0.5387, 0.6643], ["Zn", 0.9081, 0.2774, 0.6467], ["Y", 0.0677, 0.689, 0.8383], ["N", 0.1286, 0.4078, 0.5736], ["N", 0.2076, 0.5353, 0.6508], ["Zn", 0.4469, 0.3878, 0.6515], ["Y", 0.7419, 0.8576, 0.7228], ["Y", 0.2459, 0.9437, 0.4757], ["Y", 0.619, 0.8335, 0.9235], ["O", 0.3272, 0.4035, 0.7962], ["Y", 0.4547, 0.3534, 0.9046], ["O", 0.1322, 0.3008, 0.8116], ["Zn", 0.4607, 0.4063, 0.5683], ["O", 0.9377, 0.0638, 0.9076], ["N", 0.9043, 0.8486, 0.9629], ["N", 0.3011, 0.4098, 0.8831], ["Y", 0.0309, 0.1581, 0.8068], ["N", 0.1175, 0.0982, 0.75], ["Zn", 0.8841, 0.092, 0.5912], ["Y", 0.5062, 0.6503, 0.7922], ["O", 0.9264, 0.2423, 0.5945], ["Y", 0.8094, 0.4821, 0.4792], ["Zn", 0.1806, 0.3414, 0.9111], ["Y", 0.85, 0.7031, 0.6254], ["Zn", 0.7424, 0.2673, 0.965], ["Zn", 0.6247, 0.2874, 0.5123], ["O", 0.0653, 0.0381, 0.8454], ["Zn", 0.7851, 0.4562, 0.6379], ["O", 0.799, 0.2453, 0.9138], ["O", 0.7404, 0.3111, 0.6487], ["O", 0.1436, 0.971, 0.9412], ["Zn", 0.786, 0.0867, 0.9191], ["Zn", 0.6723, 0.5786, 0.5782], ["O", 0.6901, 0.239, 0.5608], ["O", 0.8161, 0.9233, 0.841], ["O", 0.4554, 0.7992, 0.5649], ["Zn", 0.8422, 0.6122, 0.7523], ["O", 0.9955, 0.6243, 0.5982], ["Zn", 0.4704, 0.4314, 0.8192], ["O", 0.6598, 0.8813, 0.5512], ["Zn", 0.7346, 0.9502, 0.4552], ["Zn", 0.0173, 0.3743, 0.8443], ["O", 0.1836, 0.2981, 0.7031], ["O", 0.9381, 0.9212, 0.7278], ["Zn", 0.5508, 0.4809, 0.5063], ["Y", 0.9971, 0.0216, 0.5179], ["Zn", 0.9328, 0.5044, 0.6893], ["Y", 0.1246, 0.1445, 0.6841], ["O", 0.9369, 0.8533, 0.5297], ["O", 0.4972, 0.1256, 0.5892], ["Zn", 0.0237, 0.4863, 0.7686], ["Zn", 0.4464, 0.1792, 0.7072], ["Zn", 0.0815, 0.9542, 0.7596], ["Y", 0.0236, 0.7737, 0.4801], ["Y", 0.5171, 0.9264, 0.7713], ["O", 0.1216, 0.9655, 0.6658], ["O", 0.5511, 0.8079, 0.8128], ["N", 0.8104, 0.746, 0.7665], ["O", 0.749, 0.0266, 0.6966], ["O", 0.0286, 0.0481, 0.579], ["O", 0.3046, 0.5951, 0.9466], ["O", 0.8097, 0.8292, 0.6675], ["Y", 0.4095, 0.1474, 0.53], ["Zn", 0.1302, 0.9048, 0.8336], ["O", 0.9587, 0.6581, 0.6719], ["Y", 0.7617, 0.0559, 0.8111], ["O", 0.3723, 0.0657, 0.9529], ["Y", 0.121, 0.5791, 0.9353], ["Y", 0.5031, 0.8901, 0.5071], ["Zn", 0.259, 0.825, 0.7136], ["O", 0.677, 0.1539, 0.8476], ["Zn", 0.3053, 0.7759, 0.5729], ["N", 0.4622, 0.0338, 0.8186]]}, "structure_after_r2scan": {"lattice_angstrom": [[12.697, 0.0, 0.0], [0.0, 12.697, 0.0], [0.0, 0.0, 37.53]], "sites_fractional": [["Ga", 0.982, 0.9788, 0.4258], ["In", 0.2719, 0.2354, 0.424], ["Ga", 0.0225, 0.513, 0.4175], ["In", 0.2078, 0.7182, 0.4141], ["Ga", 0.5237, 0.9938, 0.4225], ["In", 0.7258, 0.2203, 0.4361], ["Ga", 0.5224, 0.5076, 0.4311], ["In", 0.7873, 0.7547, 0.4343], ["Sb", 0.1285, 0.3642, 0.3823], ["Sb", 0.398, 0.1158, 0.3799], ["Sb", 0.1041, 0.8752, 0.3772], ["Sb", 0.3949, 0.629, 0.3848], ["Sb", 0.6088, 0.3587, 0.3873], ["Sb", 0.8829, 0.1308, 0.3872], ["Sb", 0.6288, 0.8562, 0.3815], ["Sb", 0.8738, 0.617, 0.3812], ["Ga", 0.9983, 0.2471, 0.3401], ["In", 0.2495, 0.9989, 0.3386], ["Ga", 0.9916, 0.7429, 0.3374], ["In", 0.2586, 0.5028, 0.3406], ["Ga", 0.5003, 0.2518, 0.3378], ["In", 0.751, 0.0006, 0.3417], ["Ga", 0.5016, 0.7526, 0.3383], ["In", 0.7373, 0.4884, 0.3406], ["Sb", 0.1164, 0.125, 0.296], ["Sb", 0.3836, 0.375, 0.296], ["Sb", 0.1164, 0.625, 0.296], ["Sb", 0.3836, 0.875, 0.296], ["Sb", 0.6164, 0.125, 0.296], ["Sb", 0.8836, 0.375, 0.296], ["Sb", 0.6164, 0.625, 0.296], ["Sb", 0.8836, 0.875, 0.296], ["Ga", 0.0, 0.0, 0.2537], ["In", 0.25, 0.25, 0.2537], ["Ga", 0.0, 0.5, 0.2537], ["In", 0.25, 0.75, 0.2537], ["Ga", 0.5, 0.0, 0.2537], ["In", 0.75, 0.25, 0.2537], ["Ga", 0.5, 0.5, 0.2537], ["In", 0.75, 0.75, 0.2537], ["Sb", 0.1164, 0.375, 0.2115], ["Sb", 0.3836, 0.125, 0.2115], ["Sb", 0.1164, 0.875, 0.2115], ["Sb", 0.3836, 0.625, 0.2115], ["Sb", 0.6164, 0.375, 0.2115], ["Sb", 0.8836, 0.125, 0.2115], ["Sb", 0.6164, 0.875, 0.2115], ["Sb", 0.8836, 0.625, 0.2115], ["Ga", 0.0, 0.25, 0.1692], ["In", 0.25, 0.0, 0.1692], ["Ga", 0.0, 0.75, 0.1692], ["In", 0.25, 0.5, 0.1692], ["Ga", 0.5, 0.25, 0.1692], ["In", 0.75, 0.0, 0.1692], ["Ga", 0.5, 0.75, 0.1692], ["In", 0.75, 0.5, 0.1692], ["Sb", 0.1164, 0.125, 0.1269], ["Sb", 0.3836, 0.375, 0.1269], ["Sb", 0.1164, 0.625, 0.1269], ["Sb", 0.3836, 0.875, 0.1269], ["Sb", 0.6164, 0.125, 0.1269], ["Sb", 0.8836, 0.375, 0.1269], ["Sb", 0.6164, 0.625, 0.1269], ["Sb", 0.8836, 0.875, 0.1269], ["Ga", 0.0019, 0.0006, 0.0834], ["In", 0.2484, 0.2495, 0.0826], ["Ga", 0.0031, 0.5035, 0.0833], ["In", 0.2464, 0.7521, 0.0822], ["Ga", 0.4951, 0.0117, 0.0831], ["In", 0.7527, 0.2433, 0.0837], ["Ga", 0.4945, 0.5062, 0.0866], ["In", 0.7538, 0.7462, 0.0829], ["Sb", 0.1239, 0.3864, 0.0394], ["Sb", 0.383, 0.1316, 0.0368], ["Sb", 0.1229, 0.889, 0.0382], ["Sb", 0.3756, 0.6125, 0.0405], ["Sb", 0.6156, 0.3833, 0.047], ["Sb", 0.8773, 0.1089, 0.0376], ["Sb", 0.6249, 0.8863, 0.0425], ["Sb", 0.9025, 0.6384, 0.0378], ["Ga", 0.9564, 0.2884, 0.0119], ["In", 0.2676, 0.9851, 0.9875], ["Ga", 0.0056, 0.7845, 0.9905], ["In", 0.2875, 0.4592, 0.9844], ["Ga", 0.4951, 0.2849, 0.9985], ["In", 0.7783, 0.9494, 0.9893], ["Ga", 0.4782, 0.7779, 0.0096], ["In", 0.7748, 0.4843, 0.0077], ["O", 0.8008, 0.6758, 0.5657], ["Y", 0.1212, 0.3324, 0.491], ["Zn", 0.2346, 0.3694, 0.8404], ["O", 0.8606, 0.671, 0.4815], ["O", 0.941, 0.5924, 0.9265], ["Y", 0.7859, 0.791, 0.5222], ["Zn", 0.1805, 0.4455, 0.6904], ["O", 0.3437, 0.7875, 0.6706], ["O", 0.4596, 0.1836, 0.8953], ["O", 0.7023, 0.736, 0.8901], ["N", 0.1563, 0.5009, 0.7442], ["O", 0.6603, 0.618, 0.8217], ["N", 0.6891, 0.9893, 0.9428], ["Y", 0.3928, 0.9026, 0.8584], ["O", 0.1854, 0.2018, 0.6323], ["Zn", 0.0783, 0.6078, 0.6428], ["O", 0.7008, 0.5024, 0.9561], ["N", 0.5864, 0.9047, 0.6385], ["Zn", 0.852, 0.5312, 0.8337], ["Zn", 0.3274, 0.6354, 0.662], ["N", 0.5076, 0.2536, 0.6657], ["N", 0.5559, 0.5339, 0.5544], ["Zn", 0.1355, 0.6345, 0.726], ["N", 0.6889, 0.2621, 0.7377], ["Zn", 0.0832, 0.9626, 0.6157], ["Zn", 0.5809, 0.354, 0.7536], ["O", 0.1506, 0.4258, 0.9548], ["O", 0.4526, 0.5853, 0.8424], ["Zn", 0.8025, 0.3634, 0.7575], ["N", 0.2134, 0.8736, 0.5955], ["O", 0.9879, 0.4413, 0.463], ["O", 0.4134, 0.4968, 0.4662], ["Zn", 0.9445, 0.2176, 0.8951], ["Y", 0.8977, 0.0869, 0.7224], ["N", 0.3299, 0.9102, 0.7501], ["Zn", 0.2791, 0.5386, 0.7741], ["O", 0.2235, 0.7779, 0.4687], ["N", 0.0784, 0.8216, 0.7892], ["O", 0.3342, 0.6742, 0.7747], ["Y", 0.3096, 0.6318, 0.4892], ["Y", 0.6435, 0.2209, 0.6146], ["O", 0.5652, 0.3897, 0.8593], ["N", 0.6685, 0.8219, 0.4753], ["O", 0.8832, 0.1277, 0.7775], ["O", 0.4931, 0.5334, 0.9132], ["O", 0.6858, 0.9855, 0.7674], ["O", 0.7726, 0.4735, 0.88], ["Zn", 0.5263, 0.1168, 0.8538], ["O", 0.3726, 0.0254, 0.6499], ["Zn", 0.1263, 0.0628, 0.8944], ["Zn", 0.2465, 0.9864, 0.56], ["Y", 0.6833, 0.062, 0.5511], ["O", 0.0327, 0.2212, 0.5229], ["Y", 0.3515, 0.1907, 0.6192], ["Y", 0.538, 0.5395, 0.9674], ["Zn", 0.0168, 0.4474, 0.6042], ["Y", 0.1091, 0.2242, 0.5802], ["Zn", 0.4076, 0.1361, 0.7874], ["O", 0.8457, 0.0911, 0.536], ["N", 0.3459, 0.1886, 0.7468], ["Y", 0.6211, 0.561, 0.8754], ["Y", 0.883, 0.7377, 0.9057], ["O", 0.2644, 0.9842, 0.8837], ["Zn", 0.315, 0.1188, 0.9076], ["Y", 0.2219, 0.3071, 0.7592], ["Zn", 0.9361, 0.9541, 0.8674], ["O", 0.3012, 0.6455, 0.5486], ["Zn", 0.9316, 0.5881, 0.5486], ["O", 0.0176, 0.5141, 0.8212], ["Y", 0.3364, 0.5965, 0.8859], ["N", 0.9366, 0.4331, 0.6463], ["Zn", 0.5832, 0.8454, 0.5922], ["O", 0.0045, 0.3627, 0.8969], ["O", 0.0815, 0.0051, 0.4622], ["N", 0.2745, 0.2437, 0.4793], ["Y", 0.8652, 0.4409, 0.927], ["Zn", 0.5823, 0.5763, 0.6494], ["N", 0.0241, 0.83, 0.8784], ["O", 0.3535, 0.9826, 0.5217], ["O", 0.2087, 0.4794, 0.4995], ["Y", 0.8588, 0.278, 0.5372], ["Zn", 0.2482, 0.4406, 0.6101], ["N", 0.0613, 0.6511, 0.5261], ["O", 0.8822, 0.6769, 0.8476], ["Y", 0.4769, 0.9024, 0.6863], ["N", 0.4853, 0.3289, 0.5209], ["O", 0.2466, 0.8181, 0.8369], ["N", 0.7119, 0.5866, 0.6301], ["O", 0.1037, 0.743, 0.956], ["Zn", 0.0771, 0.559, 0.485], ["Zn", 0.2689, 0.9098, 0.6423], ["O", 0.1422, 0.9196, 0.5248], ["N", 0.7917, 0.411, 0.8071], ["O", 0.5963, 0.2225, 0.9669], ["Zn", 0.4991, 0.0128, 0.6195], ["N", 0.5318, 0.477, 0.7734], ["Zn", 0.1651, 0.5445, 0.5496], ["N", 0.8829, 0.8938, 0.4511], ["Zn", 0.9412, 0.7982, 0.7718], ["N", 0.7572, 0.305, 0.484], ["N", 0.0858, 0.6318, 0.4388], ["O", 0.6477, 0.0664, 0.4402], ["Zn", 0.9866, 0.9573, 0.943], ["Zn", 0.7291, 0.963, 0.6491], ["O", 0.4277, 0.9472, 0.4557], ["O", 0.2733, 0.1446, 0.5671], ["O", 0.1326, 0.7632, 0.7067], ["O", 0.5749, 0.8254, 0.7259], ["O", 0.517, 0.0455, 0.7197], ["O", 0.912, 0.2408, 0.844], ["Y", 0.1831, 0.8305, 0.9079], ["Zn", 0.4721, 0.6569, 0.5479], ["O", 0.5308, 0.7214, 0.9644], ["N", 0.6349, 0.5452, 0.4631], ["O", 0.5161, 0.9508, 0.897], ["Y", 0.0629, 0.7891, 0.5664], ["Zn", 0.2616, 0.049, 0.7483], ["Zn", 0.3661, 0.7327, 0.9514], ["Zn", 0.2583, 0.809, 0.7851], ["O", 0.3661, 0.8451, 0.986], ["Y", 0.7365, 0.3129, 0.8557], ["N", 0.3805, 0.3655, 0.6065], ["O", 0.5548, 0.066, 0.5155], ["Zn", 0.5935, 0.6901, 0.472], ["N", 0.8552, 0.3507, 0.983], ["Zn", 0.6421, 0.2873, 0.6894], ["O", 0.163, 0.6454, 0.8838], ["O", 0.7474, 0.0762, 0.611], ["Y", 0.7328, 0.7733, 0.8262], ["O", 0.1862, 0.1976, 0.9018], ["O", 0.3576, 0.771, 0.9012], ["Zn", 0.371, 0.3623, 0.4866], ["Zn", 0.6539, 0.1062, 0.7304], ["Y", 0.9984, 0.8396, 0.6786], ["O", 0.4581, 0.7167, 0.4966], ["N", 0.4307, 0.385, 0.9682], ["Zn", 0.6692, 0.4861, 0.7949], ["Y", 0.527, 0.0835, 0.9384], ["N", 0.8938, 0.4834, 0.7382], ["O", 0.9821, 0.8394, 0.6177], ["O", 0.8636, 0.4575, 0.5332], ["O", 0.9633, 0.1726, 0.6779], ["O", 0.4533, 0.5448, 0.6651], ["Zn", 0.9098, 0.2804, 0.6468], ["Y", 0.0581, 0.6884, 0.8392], ["N", 0.133, 0.4116, 0.5751], ["N", 0.211, 0.5408, 0.6518], ["Zn", 0.4495, 0.3935, 0.6517], ["Y", 0.7426, 0.8619, 0.7231], ["Y", 0.249, 0.9445, 0.4768], ["Y", 0.6077, 0.8375, 0.924], ["O", 0.3199, 0.4089, 0.7977], ["Y", 0.4447, 0.3571, 0.9048], ["O", 0.1237, 0.3033, 0.811], ["Zn", 0.4656, 0.4106, 0.5673], ["O", 0.9285, 0.0665, 0.9084], ["N", 0.8956, 0.8507, 0.963], ["N", 0.2912, 0.4138, 0.8835], ["Y", 0.0269, 0.1588, 0.8065], ["N", 0.1091, 0.0958, 0.7493], ["Zn", 0.8884, 0.0988, 0.5906], ["Y", 0.4995, 0.654, 0.7928], ["O", 0.9312, 0.2489, 0.5942], ["Y", 0.8139, 0.4873, 0.479], ["Zn", 0.1701, 0.3444, 0.9116], ["Y", 0.8537, 0.7075, 0.6254], ["Zn", 0.735, 0.2723, 0.9655], ["Zn", 0.6294, 0.2932, 0.5116], ["O", 0.0586, 0.0401, 0.8459], ["Zn", 0.7872, 0.4603, 0.639], ["O", 0.7892, 0.2477, 0.9138], ["O", 0.7407, 0.3154, 0.65], ["O", 0.1348, 0.9751, 0.9414], ["Zn", 0.7765, 0.0902, 0.9196], ["Zn", 0.6794, 0.5824, 0.5777], ["O", 0.6957, 0.2457, 0.5607], ["O", 0.81, 0.928, 0.8405], ["O", 0.4619, 0.8015, 0.5656], ["Zn", 0.8365, 0.6107, 0.7539], ["O", 0.9986, 0.6286, 0.5986], ["Zn", 0.4631, 0.4354, 0.82], ["O", 0.6638, 0.8884, 0.5508], ["Zn", 0.7389, 0.9548, 0.4548], ["Zn", 0.0043, 0.3744, 0.8439], ["O", 0.1774, 0.3046, 0.7041], ["O", 0.9373, 0.9179, 0.7283], ["Zn", 0.555, 0.4848, 0.5045], ["Y", 0.003, 0.0258, 0.518], ["Zn", 0.933, 0.5089, 0.6901], ["Y", 0.1291, 0.1498, 0.6831], ["O", 0.9432, 0.8566, 0.5286], ["O", 0.5046, 0.1302, 0.5887], ["Zn", 0.0188, 0.488, 0.7697], ["Zn", 0.4441, 0.1805, 0.7069], ["Zn", 0.0781, 0.9499, 0.7597], ["Y", 0.0199, 0.7704, 0.4788], ["Y", 0.5146, 0.9305, 0.7713], ["O", 0.1249, 0.9699, 0.6657], ["O", 0.5499, 0.811, 0.8123], ["N", 0.8036, 0.7463, 0.7671], ["O", 0.7527, 0.0308, 0.6977], ["O", 0.033, 0.0541, 0.5793], ["O", 0.2965, 0.5973, 0.9475], ["O", 0.8134, 0.8345, 0.6672], ["Y", 0.4124, 0.1524, 0.528], ["Zn", 0.1168, 0.9035, 0.8343], ["O", 0.962, 0.6622, 0.6725], ["Y", 0.7606, 0.0637, 0.8112], ["O", 0.3661, 0.0659, 0.9531], ["Y", 0.1136, 0.583, 0.9355], ["Y", 0.5084, 0.8944, 0.5071], ["Zn", 0.2644, 0.8274, 0.7145], ["O", 0.6695, 0.1576, 0.8472], ["Zn", 0.3126, 0.7803, 0.5741], ["N", 0.4556, 0.0375, 0.8182]]}, "definitions": "The barrier for holes is the channel's valence edge less the insulator's, and that for electrons is the insulator's conduction edge less the channel's. By our own rule, the glass's valence edge passes over one filled level for every 20 anions, which in oxides usually puts it 0.2 to 0.7 eV under the highest, and with nitrogen can put it further. Its conduction edge passes over up to as many empty levels that are spread over fewer than ten atoms.", "notes_on_the_results": {"caveats": ["The channel has next to no gap in this calculation, and any that the real one has would lower the barrier for electrons."]}, "run_times": ["r²SCAN and HSE06 on the channel's crystal in our DFT code (8 atoms): 296 s on 16 vCPUs (Intel Xeon).", "melt, quench and vibrations of the glass with PET-MAD, 6 runs (123 atoms): 1,977 to 2,168 s each on 4 vCPUs (AMD EPYC).", "r²SCAN relaxation of the glass in our DFT code, 6 runs (123 atoms): 264 to 747 s each on 16 vCPUs (AMD EPYC, Intel Xeon).", "levels of the glass in our DFT code, once with HSE06 and twice with dielectric-dependent PBE0, 6 runs (123 atoms): 520 to 1,004 s each on 16 vCPUs (AMD EPYC, Intel Xeon).", "melt and quench of the insulator on the channel with PET-MAD, 10 runs (303 atoms): 586 to 1,377 s each on 16 vCPUs (AMD EPYC, Intel Xeon).", "r²SCAN relaxation of the stack in our DFT code, 10 runs (303 atoms): 472 to 1,339 s each on 16 vCPUs (AMD EPYC, Intel Xeon)."]}